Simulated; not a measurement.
{"formula": "Ba2AsN2", "space_group": "C2/m", "property": "orbital make-up of the electronic states", "method": {"name": "r²SCAN+rVV10, with Löwdin's projections of the states", "program": "our DFT code", "known_error": "In our tests on 61 crystals, our DFT code and VASP agreed within 0.05 eV on a centre and 1 point on a share nine times in ten, but another choice of orbitals often changes a share by 10 to 60% of itself, and typically moves a centre by 0.1 eV, or by 0.3 for an early metal's d and 0.7 for a metal's p."}, "notes": ["Our DFT code projects the states on free atoms' orbitals, made orthogonal by Löwdin's method, and our own script averages over energy, so counts and shares are approximate.", "A shell's centre is the mean energy of the middle 80% of its filled states, over all its element's atoms, and its marks are the means around their 10% and 90% points. Its count includes its share of the bonds, so a formally empty shell has one too.", "What a shell has below the lowest energy that is counted, as in the 2s bands of N, O and F, is left out, so its count can be short.", "Energies are from the valence-band top, and states are counted down to −12 eV, or −17 for Ba 5p and As 4s. A shell may have gaps between its marks, so its centre is a mean and needn't be a level. Weight in a distant band can pull a mark far out, and the centre too.", "The shares of the highest filled and the lowest empty state are means over any states that are degenerate with them. Those within 0.3 eV can differ, since a flatter band nearby can outweigh that state.", "The rest of the states lies in shells that aren't named, such as most elements' outer s, or in no orbital, as between the atoms. Most metals' empty p shells aren't projected on, so their neighbours' counts and shares take in part of that weight.", "The empty d shell of Ba is projected on for the shares, and not for the counts.", "The d shell of Ba is wide enough to take in part of the neighbours' states, so its weight in the filled states can be too high.", "These states are calculated without spin–orbit coupling, which would split Ba 5p.", "The remaining notes are on the crystal's structure and ground state.", "r²SCAN+rVV10 can choose the wrong magnetic order, or give one to a crystal that really has none."], "caution": "The crystal's structure or ground state is in some doubt; see the notes after the results.", "structure": {"cell": {"a": 7.978, "b": 4.958, "c": 7.324, "beta": 110.43}, "sites": [["Ba", "4i", 0.2639, 0, 0.7508], ["As", "2a", 0, 0, 0], ["N", "4h", 0, 0.3815, 0.5]], "relaxed_in": "r²SCAN+rVV10", "starting_structure": "a calculated one from the Alexandria database"}, "values": {"filled_shells": {"Ba 5p": {"electrons_per_atom": 6.0, "centre_eV": -13.27, "lower_mark_eV": -13.6, "upper_mark_eV": -12.4}, "As 4s": {"electrons_per_atom": 1.8, "centre_eV": -8.8, "lower_mark_eV": -10.1, "upper_mark_eV": -8.6}, "As 4p": {"electrons_per_atom": 4.8, "centre_eV": -0.83, "lower_mark_eV": -1.2, "upper_mark_eV": -0.4}, "N 2p": {"electrons_per_atom": 3.4, "centre_eV": -6.94, "lower_mark_eV": -9.2, "upper_mark_eV": -1.7}}, "shares_within_0.3_eV_of_the_valence_band_top_percent": {"N 2p": 51, "As 4p": 26, "Ba 5d": 18, "the rest": 5}, "shares_within_0.3_eV_of_the_conduction_band_bottom_percent": {"N 2p": 71, "Ba 5d": 19, "As 4p": 6, "As 4s": 1, "the rest": 4}, "shares_of_the_highest_filled_state_percent": {"N 2p": 66, "As 4p": 19, "Ba 5d": 11, "the rest": 4}, "shares_of_the_lowest_empty_state_percent": {"N 2p": 71, "Ba 5d": 26, "As 4p": 1, "the rest": 2}}, "ground_state": {"method": "r²SCAN+rVV10", "program": "our DFT code", "energy_above_hull_meV_per_atom": 85, "magnetic_order": "antiferromagnetic"}, "notes_on_the_results": {"notes": ["The highest energy at which Ba 5p holds most of the states is −13.02 eV, and the next band begins 1.80 eV above that.", "The remaining notes are on the crystal's structure and ground state.", "The crystal's relaxation moved far from the starting structure.", "The crystal's relaxation began in space group C2/c with 10 atoms in the primitive cell, and ended within 0.03 Å of the higher symmetry of space group C2/m.", "In r²SCAN+rVV10, a gap as narrow as this crystal's is often half the real one, or less."]}, "run_times": {"this_property": ["Our DFT code, r²SCAN+rVV10 single point with density of states, 2 runs (10 atoms, 140 k-points, 672-point k-mesh for the density of states, spin-polarised): 1.8 min each on 16 vCPUs (AMD EPYC).", "Of these, the runs added for the analysis of the shells (methods run: r²SCAN+rVV10) used 29 vCPU-minutes.", "Of these, the runs added for the analysis of the band edges (methods run: r²SCAN+rVV10) used 29 vCPU-minutes.", "A calculation may also rest on runs that weren't added for it."]}}